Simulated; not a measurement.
{"formula": "RbZn2(BO3)Cl2", "space_group": "R32", "property": "Seebeck coefficient against doping and temperature", "of": {"carriers": "holes"}, "method": {"name": "Boltzmann equation at a constant relaxation time, on HSE06's bands with spin–orbit coupling, as our own script fitted them to its levels and r²SCAN's", "program": "The DFT code and BoltzTraP2 26.3.1", "known_error": "In our only tests with gaps over 1 eV in r²SCAN, on three oxides and TiCoSb, whose gaps reach 2.2 eV, it fell short of all 14 measured coefficients, typically by a third. Our checks add no k-points between the lines that a note describes, so a value can occasionally be off by several times what they show, above all where many bands cross near an edge, as in a supercell."}, "notes": ["Each mass is that of one parabolic band with as many holes and the same conductivity or Seebeck coefficient.", "While one sign of carrier conducts, the coefficient depends on how the relaxation time changes with energy, and not on its length. The second set of values has scattering in proportion to the density of states, which in doped crystals missed measurements by more, nearly always falling short, and sometimes had the wrong sign.", "The highest power factor is sought among the dopings of 10¹⁷ to 10²¹ per cm³ that give the coefficient the carriers' own sign, and leave the Fermi level within 0.5 eV of the gap.", "Doping only moves the Fermi level in the static crystal's bands, which is crude at 10²¹ per cm³. Phonon drag and polarons are left out, and whether the crystal can be so doped or so heated isn't calculated.", "The remaining notes are on the crystal's structure and ground state.", "The gap in r²SCAN is typically 20 to 30% too narrow, by our tests."], "caution": "Some of these results are doubtful; see the notes after them.", "values": {"net_doping_per_cm3": [1e+18, 1e+19, 1e+20, 1e+21], "seebeck_coefficient_microvolt_per_K": {"300 K": [671, 473, 275, 91], "600 K": [731, 532, 334, 138], "900 K": [761, 563, 364, 166]}, "seebeck_coefficient_with_scattering_by_density_of_states_microvolt_per_K": {"300 K": [655, 456, 258, 66], "600 K": [711, 513, 314, 120], "900 K": [744, 546, 347, 150]}, "seebeck_coefficient_by_axis_microvolt_per_K": {"a": {"300 K": [671, 473, 275, 90], "600 K": [730, 532, 334, 137], "900 K": [759, 561, 362, 163]}, "c": {"300 K": [null, null, null, null], "600 K": [null, null, null, null], "900 K": [null, null, null, 413]}}, "conductivity_over_relaxation_time_1e18_per_ohm_m_s": {"300 K": [0.013, 0.13, 1.3, 11], "600 K": [0.011, 0.11, 1.0, 9.3], "900 K": [0.0085, 0.085, 0.84, 7.5]}, "conductivity_over_relaxation_time_by_axis_1e18_per_ohm_m_s": {"a": {"300 K": [0.019, 0.19, 1.9, 17], "600 K": [0.016, 0.16, 1.6, 14], "900 K": [0.013, 0.13, 1.2, 11]}, "c": {"300 K": [null, null, null, null], "600 K": [null, null, null, null], "900 K": [null, null, null, 0.26]}}, "fermi_level_below_the_valence_band_top_eV": {"300 K": [-0.15, -0.09, -0.03, 0.07], "600 K": [-0.34, -0.22, -0.1, 0.04], "900 K": [-0.56, -0.38, -0.2, 0.0]}, "conductivity_mass_in_electron_masses": {"300 K": [2.2, 2.2, 2.3, 2.5], "600 K": [2.7, 2.7, 2.7, 3.0], "900 K": [3.3, 3.3, 3.4, 3.8]}, "seebeck_mass_in_electron_masses": {"300 K": [4.0, 4.0, 3.9, 3.2], "600 K": [3.1, 3.1, 3.1, 2.7], "900 K": [2.7, 2.7, 2.6, 2.4]}, "highest_power_factor_over_relaxation_time_1e10_W_per_m_K2_s": {"300 K": 12, "600 K": 19, "900 K": 21}, "doping_at_that_power_factor_per_cm3": {"300 K": 3e+20, "600 K": 6e+20, "900 K": 7e+20}, "seebeck_coefficient_at_that_power_factor_microvolt_per_K": {"300 K": 172, "600 K": 183, "900 K": 192}, "gap_of_these_bands_eV": 5.6}, "structure": {"cell": {"a": 4.972, "c": 27.379}, "sites": [["Rb", "3a", 0, 0, 0], ["Zn", "6c", 0, 0, 0.1926], ["B", "3b", 0, 0, 0.5], ["O", "9e", 0.7236, 0, 0.5], ["Cl", "6c", 0, 0, 0.275]], "relaxed_in": "r²SCAN", "starting_structure": "a calculated one from the Open Quantum Materials Database"}, "ground_state": {"method": "r²SCAN", "program": "dft", "energy_above_hull_meV_per_atom": 0, "magnetic_order": "none"}, "notes_on_the_results": {"notes": ["The bands are r²SCAN's, corrected by a fit to HSE06's own levels at 49 k-points. Near the edges the fit misses a point that is left out of it by about 5 meV, on average.", "The bands have a gap of 5.60 eV, against a gap of 4.37 eV in r²SCAN with spin–orbit coupling.", "Within 0.3 eV of their top, the valence bands have maxima at a point near k = (0.33, 0.33, 0.43) (2 valleys). Here k is in the reciprocal axes of the conventional cell. Valleys with a barrier of under 15 meV between them count as one. Where two bands cross, the interpolation can make the crossing look like a valley.", "The sums count the calculated bands' states within 1.2 eV of the band edges, with BoltzTraP2's limit on the Fermi function's argument (fd._FD_XMAX) set to 60. For the second set, our script finds the mean squared velocity at each energy in bins of 0.005 meV, on up to eight randomly shifted k-meshes.", "BoltzTraP2 interpolated the bands from 572 k-points that symmetry leaves distinct, and misses further points near the edges by about 1 meV. The crystal's lattice planes lie up to 9.1 Å apart, so each k-point near a band edge was put on a line of 16 across the zone, at right angles to those planes. As a check, the sums were repeated with lines of half as many, and with a Fourier series that is smoother from one line to the next, each time with other random shifts. That changes the given tables of Seebeck coefficients and conductivities by 1% or less, with a coefficient's size taken as at least 86 μV/K and at most 500. The values along an axis are null wherever it conducts under 2% as well as the best, since the fit's errors of a few meV can exceed the bands' own dispersion along it.", "The values without an axis are for grains of all orientations side by side. It can conduct under 5% as well along c as it does at best, so the coefficient there is of little use."]}, "run_times": {"this_property": ["r²SCAN+SOC single point with band energies, 2 runs (9 atoms, 49 k-points): 10 s (bands at 32 k-points) and 23 s (bands at 111 k-points) on 16 vCPUs (AMD EPYC).", "r²SCAN+SOC single point with band energies, 3 runs (9 atoms, 49 k-points): from 14 s (bands at 4 k-points) to 20 s (bands at 12 k-points) on 4 vCPUs (AMD EPYC), summing to 49 s.", "Gaussian-process model of a hybrid's correction to the bands, 3 runs: 1 to 2 s each on 4 vCPUs (AMD EPYC), summing to 5 s.", "HSE06+SOC single point with band energies, 2 runs (9 atoms, 32 k-points, light settings): 2.1 min (bands at 18 k-points) and 3.3 min (bands at 23 k-points) on 16 vCPUs (AMD EPYC).", "r²SCAN+SOC single point with band energies, 3 runs (9 atoms, 49 k-points): from 64 s to 95 s (both of those: bands at 157 k-points) on 16 vCPUs (Intel Xeon), summing to 3.8 min.", "BoltzTraP2, band interpolation and Boltzmann transport, 3 runs (9 atoms, 20 bands): from 35 s to 37 s (both of those: 572 irreducible k-points) on 4 vCPUs (AMD EPYC), summing to 1.8 min.", "BoltzTraP2, band interpolation and search for valleys (9 atoms, 20 bands, 106 irreducible k-points): 4 s on 4 vCPUs (AMD EPYC).", "Together these used 2.8 vCPU-hours."]}}